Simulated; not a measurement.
{"formula": "ZnTi(SO4)3", "space_group": "R3c", "property": "elastic stiffness", "method": {"name": "r²SCAN, from the stresses under strains of about 1% with the atoms relaxed, at 0 K", "program": "dft", "known_error": "In our tests of r²SCAN on semiconductors and insulators without moments, the bulk modulus was typically 6% from the measured one (167 crystals), and the shear modulus 4%, mostly too high (57)."}, "notes": ["The constants are the independent ones, in Voigt's notation, with x along a and y in the plane of a and b.", "The first three moduli are a polycrystal's, as Hill's means of Reuss's and Voigt's bounds, and they give the sound speeds and the Debye temperature. The hydrostatic bulk modulus is a single crystal's, in the limit of zero pressure. The minimum conductivity is Cahill's estimate of what vibrations alone would carry in the same solid fully disordered, at high temperature, and isn't the crystal's.", "An elastically stable crystal can still have unstable vibrations.", "The remaining notes are on the crystal's structure and ground state.", "The gap in r²SCAN is typically 20 to 30% too narrow, by our tests."], "caution": "Some of these results are doubtful; see the notes after them.", "values": {"bulk_modulus_GPa": 68.9, "shear_modulus_GPa": 33.4, "young_modulus_GPa": 86.3, "poisson_ratio": 0.29, "elastically_stable": true, "elastic_constants_GPa": {"C11": 96.6, "C12": 29.6, "C13": 76.9, "C33": 145, "C44": 54.8, "C14": -13.0}, "density_g_per_cm3": 2.89, "hydrostatic_bulk_modulus_GPa": 59.6, "bulk_modulus_bounds_GPa": [59.6, 78.3], "shear_modulus_bounds_GPa": [27.9, 38.9], "universal_anisotropy_index": 2.3, "bulk_over_shear_modulus": 2.06, "young_moduli_along_x_y_z_GPa": [51.5, 51.5, 51.2], "linear_compressibilities_along_x_y_z_per_TPa": [10.5, 10.5, -4.27], "longitudinal_sound_speed_km_per_s": 6.26, "transverse_sound_speed_km_per_s": 3.4, "mean_sound_speed_km_per_s": 3.79, "debye_temperature_K": 474, "minimum_lattice_thermal_conductivity_W_per_m_K": 1.3}, "structure": {"cell": {"a": 8.233, "c": 23.544}, "sites": [["Zn", "6a", 0, 0, 0.0058], ["Ti", "6a", 0, 0, 0.2018], ["S", "18b", -0.0035, 0.2861, 0.1033], ["O", "18b", 0.0785, 0.2272, 0.0591], ["O", "18b", 0.0653, 0.2146, 0.7492], ["O", "18b", 0.1208, 0.4772, 0.1209], ["O", "18b", 0.1785, 0.4498, 0.8199]], "relaxed_in": "r²SCAN", "starting_structure": "a calculated one from the Materials Project"}, "ground_state": {"method": "r²SCAN", "program": "dft", "energy_above_hull_meV_per_atom": 0, "magnetic_order": "none"}, "notes_on_the_results": {"notes": ["The crystal is so anisotropic that its polycrystal's shear modulus, and what follows from that, is only a rough guide.", "The remaining notes are on the crystal's structure and ground state.", "The crystal's relaxation moved far from the starting structure."]}, "run_times": {"this_property": ["r²SCAN relaxation in a fixed cell for the elastic constants, 5 runs (34 atoms, 50 k-points): from 10 s (1 step) to 60 s (8 steps) on 16 vCPUs (AMD EPYC), summing to 3.6 min."]}}